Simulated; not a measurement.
{"material": "amorphous Ta₇₆Ba₁₅Ge₉ oxide", "nominal_atomic_percent": {"Ba": 4.64, "Ge": 2.79, "O": 69.04, "Ta": 23.53}, "how_its_cells_were_made": "The learned potential PET-MAD-S 1.6 cooled 6 melts of about 102 atoms (starting temperature 4200 to 4500 K) at 93 to 98 K/ps, with its pressure corrected to DFT's, to 45% of their starting temperature, and then to 300 K in a few ps. VASP, in r²SCAN+rVV10 without spin, then relaxed each glass's atoms and volume at 0 K. Springs kept the hot anions from pairing. So fast a quench leaves more disorder than a real glass has, and the composition may really crystallise or unmix.", "cell": "Number 2 of 6. One cell's values scatter about the glass's.", "atoms_in_the_cell": {"Ba": 4, "Ge": 3, "O": 70, "Ta": 24}, "structure": {"method": "A learned potential's quench, last relaxed in r²SCAN+rVV10 by our DFT code.", "cubic_cell_side_angstrom": 11.232, "positions_angstrom": {"Ba": [[8.78, 0.27, 7.89], [5.18, 7.23, 10.96], [0.38, 0.81, 3.75], [10.3, 4.93, 3.49]], "Ge": [[1.32, 10.73, 7.0], [9.66, 0.47, 0.62], [7.36, 3.03, 5.87]], "O": [[10.86, 7.65, 6.4], [2.82, 8.58, 0.26], [5.62, 2.97, 2.92], [9.6, 1.55, 2.1], [9.26, 7.42, 2.29], [6.1, 9.74, 6.66], [8.5, 0.73, 10.48], [8.5, 8.74, 7.24], [8.68, 3.6, 6.89], [4.66, 10.23, 2.27], [10.27, 9.4, 3.88], [10.45, 2.14, 8.48], [6.84, 8.2, 1.62], [5.78, 6.89, 4.06], [6.55, 0.6, 3.38], [3.53, 2.42, 4.26], [2.13, 5.55, 10.38], [6.99, 6.12, 7.26], [7.61, 5.45, 3.2], [3.74, 5.25, 3.82], [8.43, 10.54, 5.41], [10.94, 10.3, 6.51], [0.22, 7.55, 9.18], [2.82, 0.53, 2.53], [1.08, 3.03, 2.31], [1.48, 2.72, 7.69], [9.19, 6.04, 8.48], [2.97, 7.87, 9.09], [3.93, 3.8, 9.13], [5.86, 2.61, 10.46], [8.78, 3.76, 9.82], [7.47, 3.0, 1.15], [2.04, 5.61, 1.88], [0.12, 4.54, 8.84], [7.78, 0.13, 1.42], [8.22, 2.86, 4.19], [6.5, 5.28, 9.93], [2.44, 9.41, 6.85], [10.95, 1.4, 10.98], [6.42, 3.34, 7.85], [3.52, 1.21, 9.58], [1.76, 6.07, 7.72], [0.93, 3.15, 5.24], [6.18, 0.67, 9.01], [6.58, 8.29, 9.2], [4.15, 1.82, 7.0], [10.1, 1.68, 5.82], [5.99, 10.23, 0.02], [3.53, 3.33, 0.85], [2.47, 7.07, 5.35], [5.5, 5.16, 1.62], [4.65, 0.01, 4.73], [0.39, 7.73, 0.64], [3.11, 4.28, 6.74], [1.2, 9.71, 2.53], [1.89, 0.74, 5.96], [8.57, 7.56, 4.88], [10.16, 10.1, 1.08], [6.82, 9.37, 3.81], [11.01, 4.31, 0.4], [4.76, 7.51, 7.03], [6.13, 4.13, 5.28], [5.35, 1.29, 1.22], [0.57, 7.17, 3.31], [6.87, 1.34, 6.08], [10.73, 4.98, 6.29], [2.06, 11.06, 0.22], [1.55, 2.97, 10.28], [3.29, 8.17, 2.76], [1.12, 11.12, 8.7]], "Ta": [[10.51, 3.27, 10.1], [7.54, 7.33, 3.35], [9.69, 9.02, 5.66], [4.45, 1.12, 3.22], [1.78, 0.99, 10.08], [7.77, 1.94, 2.62], [10.84, 6.31, 7.72], [1.68, 4.03, 0.97], [10.79, 8.52, 2.17], [2.22, 4.33, 8.53], [2.79, 9.87, 1.66], [10.76, 3.04, 6.77], [2.96, 7.63, 7.14], [6.53, 10.82, 5.26], [6.57, 0.74, 10.87], [6.72, 8.01, 7.47], [7.57, 4.84, 8.57], [4.99, 2.24, 8.57], [5.39, 3.39, 0.95], [1.61, 7.38, 10.4], [2.65, 2.64, 5.93], [5.59, 5.02, 3.68], [6.48, 10.0, 1.98], [2.45, 6.74, 3.49]]}}, "density": {"method": "The volume that VASP's r²SCAN+rVV10 gave after the learned potential's quench.", "known_error": "It was 4% from the measured density (root mean square) in 45 oxide glasses and dense films.", "g_per_cm3": 7.3}, "thermal_conductivity": {"method": "Calculated by the harmonic theory of Allen and Feldman, in r²SCAN+rVV10 without spin, by our plane-wave PAW DFT code. That relaxed the cell's atoms again at its volume, to 0.003 eV/Å, and found its force constants by perturbation theory, at 500 eV and Γ. They were interpolated to 4×4×4 wavevectors, with the long-ranged forces of the Born charges. A mode's diffusivity sums its couplings to the others by the heat flux, and we gave that sum's delta function a Gaussian's standard deviation of 1.1 meV, which is four spacings of the lower half of the modes. The modes have Bose–Einstein statistics, and the structure is frozen at every temperature. Anharmonicity, the long free paths of sound waves, any electrons' heat and a film's interfaces are left out.", "known_error": "It usually reads low, and it failed its check on films. For about 55 bulk oxide glasses at room temperature, it gave a median 0.8 of the measured value, and 0.65 to 1.1 for eight in ten. About a quarter of those were measured as diffusivities, which we multiplied by our own heat capacities. For 19 oxide and nitride films the median was 0.8 too, but that range was 0.5 to 1.6, and it predicted the changes between one laboratory's films no better than assuming none. In–Zn and In–Ga–Zn oxides read 0.45 to 0.75, and no oxide of Hf or Zr could be checked. Other temperatures are nearly unchecked, and the cold values can be much lower still, as Si₃N₄'s was at 100 K.", "at_300_k_w_per_m_k": 0.631, "along_x_y_and_z_at_300_k_w_per_m_k": [0.641, 0.61, 0.642], "by_temperature_w_per_m_k": {"100 K": 0.334, "150 K": 0.445, "200 K": 0.526, "250 K": 0.586, "300 K": 0.631, "400 K": 0.69, "500 K": 0.725, "600 K": 0.746}}, "dielectric_response": {"method": "Perturbation theory in r²SCAN+rVV10 by our DFT code, on a shifted 2×2×2 mesh, with the ions' part from the harmonic modes at Γ. One soft mode can dominate that part in a cell.", "known_error": "These weren't themselves checked against measurements. In 356 oxide cells both constants were a median 2% above those of a method in VASP, whose static constant erred by about 25% against measured oxides. That one was 1.6 to 1.8 times too high for five of nine films with much La or Zr, and only 0.4 to 0.6 of the four highest measured constants, those of Nb₂O₅, SrTa₂O₆, LaLuO₃ and a bismuth borate.", "electronic_dielectric_constant": 4.08, "static_dielectric_constant": 18.6, "mean_born_charges_e": {"Ba": 2.95, "Ge": 4.24, "O": -2.38, "Ta": 5.91}}, "run_times": ["r²SCAN+rVV10 relaxation, perturbation theory with a field and Allen–Feldman sums in our DFT code (101 atoms): 620 s on 16 vCPUs (AMD EPYC)."]}